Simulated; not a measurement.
{"material": "amorphous Hf₅₈Al₄₂ oxide", "family": "amorphous high-κ oxides", "design": {"base": "Al", "second": "Hf", "second_percent": 58, "third": null, "third_percent": 0, "fourth": null, "fourth_percent": 0, "nitrogen": 0}, "nominal_atomic_percent": {"Al": 15.05, "Hf": 20.79, "O": 64.16}, "method": "One cell of this glass, which learned potentials quenched from the melt and DFT then relaxed. One cell's values scatter about the glass's. Springs kept the hot anions from pairing. So fast a quench leaves more disorder than a real glass has, and the composition may really crystallise or unmix. VASP then calculated the cells in r²SCAN+rVV10 at one k-point, without spin. A cell counts as relaxed if no force is over 0.15 eV/Å. A learned potential proposes how the ions follow a strain or a field, and directions in which it slides are pinned. That can leave one cell's modulus a fifth too high. The moduli are Voigt's averages, an upper bound. Neighbours are counted within 1.32 times the cation's usual distance to its three nearest anions, and their means are over the cations. The mean bond length averages each kind of bond's median. The formation energy is from the elements' crystals and molecules, whose runs had their own cutoff and k-meshes, with no correction. The electrons' responses are plain r²SCAN's. The spectrum is of independent electrons on a finer mesh, with the empty bands raised by HSE06's shift. Tauc's line is fitted where α is 30,000 to 200,000 per cm, and no gap is given where it ends well below the cells' lowest transitions. The index is at 633 nm, from ε∞ in a finite field, with that spectrum's dispersion.", "check_against_measurements": {"summary": "Against measurements on dense films and bulk glasses of oxides and oxynitrides, this method's mean error, and its root-mean-square error in a change, were: density 1% low and 5% (45 cases); Young's modulus 18% low and 21% (29 cases); index 1% high and 3% (34 cases); dielectric constant κ 3% low and 37% (76 cases); Tauc gap 13% low and 23% (31 cases, and 1 with no value). Over amorphous materials of all sorts, they were 1% high and 2% for 50 bond lengths, and 1% high and 13% for 53 coordination numbers. No formation energy or thermal conductivity was compared.", "properties": {"density": {"bar": "met", "least_change_taken_as_resolved": "12%"}, "Young's modulus": {"bar": "missed, with an error in a change of 21% (23% among films), against a bar of 11% and 64% for predicting no change", "least_change_taken_as_resolved": "26%"}, "refractive index": {"bar": "missed, with an error in a change of 4.1% among films, against a bar of 3.5% and 19% for predicting no change", "least_change_taken_as_resolved": "7%"}, "dielectric constant κ": {"bar": "missed, with an error in a change of 37% (45% among films), against a bar of 15% and 90% for predicting no change", "least_change_taken_as_resolved": "57%"}, "Tauc gap": {"bar": "missed, with an error in a change of 23%, against a bar of 9% and 39% for predicting no change", "least_change_taken_as_resolved": "26%"}, "mean bond length": {"bar": "missed, with an error in a change of 2.7% among films, against a bar of 2% and 22% for predicting no change", "least_change_taken_as_resolved": "4%"}, "mean coordination number": {"bar": "missed, with an error in a change of 13% (15% among films), against a bar of 10% and 69% for predicting no change", "least_change_taken_as_resolved": "17%"}}}, "atoms_in_the_cell": {"Al": 16, "Hf": 21, "O": 66}, "density_g_per_cm3": 7.429, "youngs_modulus_gpa": 178.689, "mean_coordination": 5.757, "mean_bond_length_angstrom": 2.005, "formation_energy_ev_per_atom": -3.55, "static_dielectric_constant": 15.711, "refractive_index": 1.959, "tauc_gap_ev": 5.767, "bulk_modulus_gpa": 162.077, "shear_modulus_gpa": 67.878, "electronic_dielectric_constant": 3.745, "hse06_gap_between_levels_at_gamma_ev": 5.562, "failures": [], "structure_from_the_learned_potential": {"cubic_cell_side_angstrom": 10.543, "positions_angstrom": {"Al": [[2.017, 9.977, 5.206], [1.026, 5.175, 4.18], [9.454, 2.711, 4.556], [3.997, 6.148, 9.773], [1.674, 2.257, 5.185], [6.891, 9.372, 5.256], [8.666, 6.239, 1.005], [2.496, 6.442, 2.293], [6.96, 1.403, 2.887], [5.111, 6.559, 4.186], [8.363, 4.932, 3.53], [9.272, 0.442, 6.605], [2.715, 0.604, 2.693], [8.509, 3.194, 8.543], [6.309, 3.886, 5.264], [7.521, 7.428, 3.459]], "Hf": [[5.186, 2.3, 8.21], [2.45, 2.943, 9.811], [10.069, 0.91, 9.53], [0.199, 4.952, 7.017], [10.141, 7.762, 4.212], [4.089, 3.587, 3.026], [0.967, 5.863, 10.062], [9.859, 3.262, 1.416], [5.37, 8.346, 1.616], [4.849, 1.066, 5.289], [9.888, 8.394, 8.707], [3.818, 5.018, 6.569], [4.041, 8.148, 7.195], [2.214, 0.107, 8.036], [6.412, 4.075, 0.404], [10.302, 0.244, 2.929], [8.228, 9.348, 0.856], [2.511, 9.136, 0.263], [5.066, 0.95, 0.493], [6.753, 9.363, 8.38], [7.01, 5.915, 8.309]], "O": [[0.862, 9.693, 9.717], [9.067, 1.722, 7.81], [3.385, 2.577, 4.894], [10.26, 6.069, 5.363], [6.442, 8.923, 10.4], [5.837, 2.604, 3.817], [1.264, 6.842, 3.499], [8.854, 4.692, 7.684], [3.397, 10.43, 4.2], [6.834, 3.331, 8.899], [3.365, 6.349, 8.097], [4.73, 4.759, 4.634], [3.542, 3.511, 7.936], [9.6, 0.449, 0.965], [4.124, 7.58, 0.236], [1.165, 1.727, 8.707], [9.527, 0.969, 4.965], [8.569, 9.961, 9.41], [5.1, 4.654, 1.75], [8.184, 7.65, 8.057], [1.015, 4.28, 8.768], [2.332, 8.998, 6.573], [6.006, 5.009, 6.751], [1.507, 10.165, 1.866], [7.825, 5.521, 10.143], [4.182, 6.923, 5.646], [9.075, 6.51, 2.948], [3.785, 1.827, 2.046], [7.791, 10.067, 6.721], [4.101, 7.003, 2.751], [1.301, 1.573, 3.54], [2.771, 5.039, 10.488], [9.448, 7.715, 0.109], [8.06, 3.765, 4.868], [6.659, 10.372, 1.838], [9.166, 2.738, 10.129], [1.09, 2.727, 0.755], [3.987, 0.895, 7.185], [8.829, 1.954, 2.873], [2.355, 4.723, 2.938], [10.43, 10.03, 7.557], [0.613, 9.458, 4.364], [1.984, 4.991, 5.754], [8.244, 8.192, 4.926], [5.941, 2.457, 6.346], [4.619, 2.828, 10.202], [8.018, 4.472, 1.83], [0.416, 6.74, 8.287], [3.306, 9.099, 8.9], [10.222, 5.2, 0.818], [6.586, 0.35, 4.386], [5.888, 0.606, 9.143], [5.752, 7.595, 8.177], [5.966, 8.258, 3.818], [7.271, 7.459, 1.668], [5.475, 5.357, 9.573], [10.161, 4.115, 3.425], [6.846, 5.865, 4.005], [1.616, 0.847, 6.16], [6.52, 2.188, 1.265], [3.132, 0.862, 9.96], [0.244, 3.223, 5.724], [5.443, 9.468, 6.375], [9.206, 9.096, 2.717], [4.04, 9.896, 1.467], [1.727, 7.294, 0.856]]}}, "structure_relaxed_by_dft": {"cubic_cell_side_angstrom": 10.538, "positions_angstrom": {"Al": [[2.016, 9.967, 5.196], [1.017, 5.178, 4.183], [9.448, 2.715, 4.557], [3.997, 6.134, 9.777], [1.674, 2.25, 5.173], [6.891, 9.374, 5.264], [8.668, 6.24, 1.009], [2.492, 6.433, 2.284], [6.957, 1.401, 2.888], [5.112, 6.55, 4.183], [8.352, 4.938, 3.534], [9.272, 0.443, 6.606], [2.724, 0.597, 2.667], [8.518, 3.195, 8.54], [6.302, 3.871, 5.261], [7.524, 7.448, 3.451]], "Hf": [[5.19, 2.301, 8.206], [2.462, 2.929, 9.812], [10.07, 0.917, 9.543], [0.209, 4.96, 7.017], [10.135, 7.761, 4.205], [4.083, 3.583, 3.022], [0.964, 5.848, 10.053], [9.854, 3.266, 1.425], [5.359, 8.344, 1.631], [4.843, 1.056, 5.288], [9.886, 8.396, 8.71], [3.819, 5.003, 6.569], [4.036, 8.127, 7.196], [2.219, 0.105, 8.022], [6.414, 4.071, 0.398], [10.296, 0.245, 2.928], [8.22, 9.346, 0.854], [2.506, 9.133, 0.257], [5.089, 0.931, 0.49], [6.747, 9.356, 8.382], [7.01, 5.905, 8.301]], "O": [[0.852, 9.695, 9.713], [9.076, 1.721, 7.813], [3.385, 2.581, 4.898], [10.243, 6.078, 5.368], [6.421, 8.944, 10.4], [5.823, 2.59, 3.81], [1.253, 6.843, 3.482], [8.851, 4.69, 7.671], [3.393, 10.437, 4.191], [6.842, 3.335, 8.891], [3.366, 6.336, 8.1], [4.736, 4.749, 4.627], [3.535, 3.506, 7.939], [9.582, 0.452, 0.973], [4.124, 7.567, 0.245], [1.171, 1.72, 8.708], [9.532, 0.976, 4.968], [8.568, 9.959, 9.41], [5.096, 4.651, 1.743], [8.18, 7.647, 8.066], [1.005, 4.268, 8.767], [2.341, 8.995, 6.563], [5.997, 4.994, 6.747], [1.505, 10.161, 1.85], [7.829, 5.529, 10.136], [4.192, 6.907, 5.647], [9.069, 6.512, 2.937], [3.784, 1.832, 2.025], [7.787, 10.072, 6.726], [4.092, 6.999, 2.759], [1.302, 1.569, 3.528], [2.77, 5.024, 10.488], [9.442, 7.716, 0.116], [8.046, 3.762, 4.861], [6.649, 10.371, 1.844], [9.165, 2.751, 10.13], [1.09, 2.723, 0.756], [3.985, 0.901, 7.185], [8.825, 1.957, 2.878], [2.348, 4.722, 2.943], [10.427, 10.006, 7.535], [0.615, 9.455, 4.35], [1.983, 5.013, 5.755], [8.233, 8.192, 4.935], [5.939, 2.45, 6.339], [4.631, 2.812, 10.193], [8.008, 4.474, 1.83], [0.415, 6.738, 8.288], [3.299, 9.087, 8.893], [10.218, 5.199, 0.826], [6.585, 0.348, 4.383], [5.897, 0.613, 9.13], [5.748, 7.587, 8.181], [5.96, 8.259, 3.814], [7.27, 7.469, 1.659], [5.474, 5.343, 9.559], [10.146, 4.126, 3.431], [6.844, 5.879, 3.998], [1.615, 0.841, 6.15], [6.535, 2.184, 1.258], [3.136, 0.849, 9.958], [0.256, 3.232, 5.71], [5.433, 9.462, 6.37], [9.181, 9.094, 2.723], [4.03, 9.895, 1.475], [1.722, 7.284, 0.844]]}}, "run_times": ["melt and quench on the learned potential PET-MAD-S 1.6 (with VASP's single points, to correct its pressure), 4 runs (98 to 103 atoms): 2,919 to 6,478 s each on 4 vCPUs (AMD EPYC, Intel Xeon).", "r²SCAN+rVV10 relaxation in VASP, 6 runs (98 to 103 atoms): 214 to 1,431 s each on 16 vCPUs (AMD EPYC, Intel Xeon).", "r²SCAN response to a field in VASP, 4 runs (98 to 103 atoms): 679 to 1,940 s each on 16 vCPUs (AMD EPYC).", "r²SCAN+rVV10 force constants in VASP, 4 runs (98 to 103 atoms): 515 to 835 s each on 16 vCPUs (AMD EPYC, Intel Xeon).", "r²SCAN+rVV10 elastic constants in VASP, 6 runs (98 to 103 atoms): 656 to 1,142 s each on 16 vCPUs (AMD EPYC, Intel Xeon).", "HSE06 levels in VASP, 4 runs (98 to 103 atoms): 139 to 243 s each on 16 vCPUs (AMD EPYC, Intel Xeon).", "r²SCAN optical spectrum in VASP, 4 runs (98 to 103 atoms): 424 to 606 s each on 16 vCPUs (AMD EPYC, Intel Xeon).", "melt and quench on the learned potential PET-MAD-S 1.6, 2 runs (103 atoms): 4,311 to 4,903 s each on 4 vCPUs (Intel Xeon)."]}